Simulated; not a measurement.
{"formula": "SbO2", "space_group": "Pna2_1", "property": "Bader charges", "method": {"name": "r²SCAN, with Bader's analysis of the density", "program": "our DFT code", "known_error": "In our tests on over 100 crystals, our DFT code's and VASP's mean charges of an element differed by 0.01 e in the median, and by about 0.3 e at most, in perchlorates, where our DFT code's match a calculation with all the electrons."}, "notes": ["Sites are numbered by element in the order of the structure's list, and are given only where an element's atoms differ by 0.05 e or more.", "A Bader charge is not an oxidation state: in a salt it's usually smaller, and in an alloy it also counts how the atoms share the space.", "Our own script averages the atoms' charges, and gives any maximum of the density on a bond between two like atoms of a non-metal or metalloid to those atoms.", "The values leave out spin–orbit coupling.", "The remaining notes are on the crystal's structure and ground state.", "The gap in r²SCAN is typically 20 to 30% too narrow, by our tests."], "structure": {"cell": {"a": 5.458, "b": 4.839, "c": 11.852}, "sites": [["Sb", "4a", 0.0228, 0.0378, 0], ["Sb", "4a", 0.1303, 0.5011, 0.2485], ["O", "4a", 0.0772, 0.8011, 0.8051], ["O", "4a", 0.1502, 0.6658, 0.4064], ["O", "4a", 0.1537, 0.2976, 0.6925], ["O", "4a", 0.1811, 0.34, 0.0942]], "relaxed_in": "r²SCAN", "starting_structure": "a measured one from the Crystallography Open Database"}, "values": {"mean_charges_e": {"Sb": 2.59, "O": -1.29}, "charges_of_unlike_sites_e": {"Sb1": 2.04, "Sb2": 3.13}, "mean_basin_volumes_Å3": {"Sb": 13.2, "O": 12.9}}, "ground_state": {"method": "r²SCAN", "program": "our DFT code", "energy_above_hull_meV_per_atom": 0, "magnetic_order": "none"}, "run_times": {"this_property": ["Our DFT code, r²SCAN single point with Bader charges (24 atoms, 120 k-points): 51 s on 4 vCPUs (Intel Xeon)."]}}